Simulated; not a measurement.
{"what": "The least recoil energy that knocks O off a surface, as in sputtering and in the ion step of plasma atomic layer etching", "surface": "bare Ge(100), with buckled dimers (p(2×2)), then modified (added O: 2 in the cell, or 1.6 per nm²)", "kick": "It's given to the O atom, along the outward normal.", "series": "Other records change the material, its ending, the modifier, its coverage, the kicked atoms or the angle.", "method": "Born–Oppenheimer molecular dynamics in plane-wave PAW DFT, with r²SCAN in VASP, a cutoff of 400 eV and no dipole correction. It has a shifted 2×2 mesh, Gaussian smearing of 0.08 eV, whose free energy it follows, and the PAW files Ge, H and O.", "search": "The kicked atoms are given one common velocity, and the rest start still, at 0 K. Velocity Verlet moves them on VASP's forces, with no thermostat and a time step that keeps each move under about 0.1 Å. As bonds stretch, the electrons are solved again from spin-polarised starts, and a lower state is taken. A trial near the threshold then goes back to about where that state became the lower. The energy that it still gains is added to the outward motion of the kicked atoms and their ligands. A trial ends once the leading atom has turned back, or has come clear, with whatever it carries, by 2.5 Å more than the covalent radii's sum and at least 4 Å, or by 0.8 Å less once it's over the whole slab and pulled by under 0.2 eV/Å. One that does neither in 1.6 ps or 700 steps, or that nears the slab's next image, counts as not leaving. One that is clear counts as leaving if it has energy to spare. That is its kinetic energy along the normal, less the binding that remains and the numerical drift of the total energy, of which a hot molecule, or one with atoms that weren't kicked, is charged only its rise's share. The binding comes from the slab and the fragment calculated apart, each neutral and as it stands. Kicks are tried until one that takes it off and one that doesn't lie within 6%. That assumes that a stronger kick never does less, which can fail where the atom runs into others or can take them with it. Where that seemed likely, a weaker kick was tried too.", "limits": "This is one site and one direction, and counts only the first flight. What leaves is taken to be neutral, and the electrons stay in their lowest state that was found. Their total spin is free to change, which a real flight may be too quick for, and would then cost more. There are no vibrations, which would spread the threshold, and no spin–orbit coupling, which would lower it for a heavy open-shell atom. It isn't the ion energy at which sputtering begins, since an ion passes on only part of its energy, and that has to be turned outwards.", "check_against_measurements": "Three thresholds in r²SCAN were checked against electron-beam damage. A threshold's largest part is the energy to free an atom, which was checked by 24 elements' cohesive energies, without zero-point or spin–orbit terms. In r²SCAN those are a mean of 0.36 eV (6%) off, and the differences between elements 0.51 eV (25%), of which 94% have the right sign. The three thresholds meet the marks that were set beforehand, but those differences miss theirs, of 20%, so a comparison between elemental solids is rough. Its bonds to other elements weren't checked.", "slab": "Ge₅₆H₁₆O₂, over 128 Å². The slab was cut from the bulk crystal, with 7 atomic layers and an H-capped back. The lowest 2 layers and their H are held. Of the surface before its modification: The p(2×2) buckling stands in for the real face's closely related c(4×2). The modified layer is the lowest, in r²SCAN+rVV10 in our DFT code, of those that learned potentials proposed after 4,531 trial structures. A plasma leaves a layer that is less ordered, and often thicker. Its lattice is r²SCAN+rVV10's, from our DFT code. Its free atoms were relaxed in r²SCAN in VASP, to a largest force of 0.03 eV/Å.", "threshold_in_r²SCAN": {"eV": 6.96, "between_eV": [6.943, 7.325], "found": "where the spare energy vanishes, by interpolation", "the_O_leaves_just_above_it_as": "O", "ratio_to_the_frozen_removal_energy": 1.13}, "the_kicked_atoms": {"about": "In r²SCAN, before the kick. Bonds are judged by distance, up to 1.25 times the covalent radii's sum, but none is counted between a compound's cations, and only one for an H on a non-metal. Bader's charges scatter by about 0.1 e between like atoms, and divide a bond between the host's own atoms unreliably.", "kicked_mass_Da": 16.0, "depth_of_the_O_under_the_highest_atom_Å": 0.1, "bonds_to_the_rest_Å": {"O–Ge": [1.82, 1.82]}, "Bader_charges_e": {"the_kicked_O": -1.15, "mean_of_the_atoms_that_hold_it": {"Ge": 0.93}}, "the_slab's_gap_on_these_k_points_eV": 0.72}, "frozen_removal_energy": {"about": "The energy to take the kicked atoms far away with every atom frozen, theirs and the slab's, as single points on the r²SCAN structure. The slab and the free atoms are each neutral, and each the lowest that a few starting spins led to. The other methods start from r²SCAN's electronic states, and only rVV10 has long-range dispersion. Nothing relaxes, so it's more than a desorption energy.", "eV": {"r²SCAN": 6.14, "r²SCAN+rVV10": 6.2, "PBEsol": 6.53, "RPBE": 5.69, "HSE06": 5.95}, "the_methods": "agree that it costs energy", "spread_eV": 0.84, "spread_%_of_r²SCAN's": 13.6, "moments_in_r²SCAN_μB": {"free O": 2, "the slab that is left": 0.0}}, "trials_in_r²SCAN": [{"kick_eV": 6.943, "outcome": "O comes clear, but would fall back", "after_fs": 96, "steps_calculated": 49, "highest_rise_Å": 3.33, "kinetic_energy_along_the_normal_eV": 0.21, "binding_that_remains_eV": 0.18, "spare_eV": -0.03, "gained_by_changes_of_spin_state_eV": 0.09, "drift_of_the_total_energy_%_of_the_kick": 0.8}, {"kick_eV": 7.325, "outcome": "O leaves", "after_fs": 69, "steps_calculated": 44, "highest_rise_Å": 3.23, "kinetic_energy_along_the_normal_eV": 0.78, "binding_that_remains_eV": 0.16, "spare_eV": 0.57, "gained_by_changes_of_spin_state_eV": 0.02, "drift_of_the_total_energy_%_of_the_kick": 0.8}, {"kick_eV": 8.903, "outcome": "O leaves", "after_fs": 43, "steps_calculated": 39, "highest_rise_Å": 2.97, "kinetic_energy_along_the_normal_eV": 2.6, "binding_that_remains_eV": 0.17, "spare_eV": 2.37, "gained_by_changes_of_spin_state_eV": 0.08, "drift_of_the_total_energy_%_of_the_kick": 0.7}], "the_slowest_flight_that_left": {"about": "In r²SCAN, after the kick of 7.325 eV. The rise, the kinetic energy and the pull are along the normal, for the centre of mass of the kicked atoms with any ligands that hung on them, less any that have broken away. Their moment is that within the PAW spheres, which hold only part of it.", "columns": ["fs", "rise_Å", "kinetic_energy_eV", "the_cell's_potential_energy_eV", "pull_back_eV_per_Å", "moment_μB"], "rows": [[5.93, 0.54, 5.81, 1.51, 4.64, 0.0], [13.09, 1.06, 3.26, 3.88, 4.68, 0.0], [22.77, 1.57, 1.78, 5.14, 1.22, 1.2], [34.34, 2.06, 1.29, 5.48, 0.78, 1.31], [47.28, 2.54, 0.99, 5.73, 0.45, 1.37], [63.71, 3.07, 0.81, 5.86, 0.22, 1.41]], "hardest_pull_eV_per_Å": 4.98, "at_a_rise_of_Å": 0.8, "as_O_comes_clear": {"angle_from_the_normal_deg": 33, "kinetic_energy_of_its_sideways_motion_eV": 0.33, "kinetic_energy_of_the_slab_eV": 0.33, "largest_move_of_an_atom_of_the_slab_Å": 0.4}}, "least_energy_of_a_particle_that_could_give_the_kick": {"about": "By the kinematics of one elastic head-on collision, from the r²SCAN threshold. They hold only for one direct hit from behind the atom, as by an electron that has crossed a thin foil, and aren't thresholds for a plasma's ions.", "an_ion_eV": {"He": 10.9, "Ne": 7.06, "Ar": 8.52, "Kr": 12.9, "Xe": 18.0}, "an_electron_keV": 48.5}, "tests_of_the_method": {"The frozen removal energy in r²SCAN on a Γ-centred 3×3 mesh": {"eV": 6.14, "difference_eV": -0.01, "difference_%": -0.1}}, "structure": {"about": "In Å, with atoms counted from 0.", "cell": [[11.313, 0.0, 0.0], [0.0, 11.313, 0.0], [0.0, 0.0, 23.8]], "symbols": ["Ge", "Ge", "Ge", "Ge", "Ge", "Ge", "Ge", "Ge", "Ge", "Ge", "Ge", "Ge", "Ge", "Ge", "Ge", "Ge", "H", "H", "H", "H", "H", "H", "H", "H", "H", "H", "H", "H", "H", "H", "H", "H", "Ge", "Ge", "Ge", "Ge", "Ge", "Ge", "Ge", "Ge", "Ge", "Ge", "Ge", "Ge", "Ge", "Ge", "Ge", "Ge", "Ge", "Ge", "Ge", "Ge", "Ge", "Ge", "Ge", "Ge", "Ge", "Ge", "Ge", "Ge", "Ge", "Ge", "Ge", "Ge", "Ge", "Ge", "Ge", "Ge", "Ge", "Ge", "Ge", "Ge", "O", "O"], "positions": [[8.485, 5.657, 2.938], [0.0, 8.485, 2.938], [8.485, 0.0, 2.938], [0.0, 2.828, 2.938], [2.828, 5.657, 2.938], [5.657, 8.485, 2.938], [2.828, 0.0, 2.938], [5.657, 2.828, 2.938], [9.899, 4.243, 4.352], [1.414, 7.071, 4.352], [9.899, 9.899, 4.352], [1.414, 1.414, 4.352], [4.243, 4.243, 4.352], [7.071, 7.071, 4.352], [4.243, 9.899, 4.352], [7.071, 1.414, 4.352], [7.63, 4.815, 2.007], [9.34, 6.498, 2.007], [0.842, 9.34, 2.007], [10.472, 7.63, 2.007], [7.648, 10.459, 2.0], [9.322, 0.855, 2.0], [10.459, 1.992, 2.0], [0.855, 3.665, 2.0], [1.992, 4.802, 2.0], [3.665, 6.511, 2.0], [4.802, 7.648, 2.0], [6.511, 9.322, 2.0], [1.974, 10.472, 2.007], [3.683, 0.842, 2.007], [4.815, 1.974, 2.007], [6.498, 3.683, 2.007], [-0.006, 5.674, 5.787], [2.911, 8.411, 5.734], [11.298, -0.001, 5.777], [2.777, 2.878, 5.767], [5.651, 5.66, 5.762], [8.44, 8.542, 5.782], [5.654, 11.317, 5.756], [8.534, 2.762, 5.774], [1.362, 4.253, 7.277], [4.254, 7.021, 7.283], [1.535, 9.898, 7.02], [4.231, 1.455, 7.091], [7.097, 4.219, 7.077], [9.878, 7.14, 7.162], [6.993, 9.91, 7.27], [9.895, 1.355, 7.322], [2.813, 5.621, 8.751], [5.609, 8.483, 8.748], [2.846, 0.036, 8.474], [5.636, 2.876, 8.486], [8.472, 5.645, 8.479], [11.593, 8.381, 8.435], [8.316, 0.042, 8.767], [-0.028, 2.82, 8.753], [4.134, 4.042, 10.102], [7.118, 6.999, 10.041], [4.05, 9.873, 10.104], [7.013, 1.628, 10.102], [9.714, 4.212, 10.094], [1.515, 7.168, 10.192], [9.36, 9.895, 10.505], [1.55, 1.411, 10.034], [6.268, 4.883, 10.877], [8.768, 7.812, 11.734], [4.887, 0.72, 10.881], [8.024, 3.264, 11.742], [10.586, 6.382, 10.802], [2.426, 8.896, 11.812], [0.701, 10.625, 10.996], [3.173, 2.366, 11.705], [10.994, 9.769, 9.538], [-0.963, 10.839, 11.712]], "held_atoms": [0, 1, 2, 3, 4, 5, 6, 7, 8, 9, 10, 11, 12, 13, 14, 15, 16, 17, 18, 19, 20, 21, 22, 23, 24, 25, 26, 27, 28, 29, 30, 31], "kicked_atoms": [73], "direction_of_the_kick": [0, 0, 1], "moves_of_over_0.2_Å_by_the_end_of_the_trial_at_7.325_eV": {"Ge 62": [0.11, 0.12, 0.19], "Ge 70": [-0.23, 0.0, 0.32], "O 73": [0.83, -0.68, 3.23]}}, "run_times": ["r²SCAN relaxation in VASP (74 atoms): 436 s on 32 vCPUs (AMD EPYC).", "single point in VASP (r²SCAN), 7 runs (73 to 74 atoms): 67 to 963 s each on 32 vCPUs (AMD EPYC, Intel Xeon).", "single points of a free atom or molecule in VASP, in several spin states (r²SCAN) (1 atoms): 37 s on 16 vCPUs (AMD EPYC).", "a leg of a r²SCAN trajectory in VASP, 9 runs (74 atoms): 711 to 6,921 s each on 32 vCPUs (AMD EPYC, Intel Xeon).", "single points in VASP (r²SCAN, r²SCAN+rVV10, PBEsol, RPBE), 2 runs (73 to 74 atoms): 120 to 288 s each on 32 vCPUs (AMD EPYC).", "single points of a free atom or molecule in VASP, in several spin states (r²SCAN, r²SCAN+rVV10, PBEsol, RPBE) (1 atoms): 45 s on 16 vCPUs (AMD EPYC).", "r²SCAN single point in VASP, with Bader's charges by critic2 (74 atoms): 114 s on 32 vCPUs (AMD EPYC).", "single points in VASP (r²SCAN, HSE06), 2 runs (73 to 74 atoms): 798 to 1,139 s each on 32 vCPUs (AMD EPYC, Intel Xeon).", "single points of a free atom or molecule in VASP, in several spin states (r²SCAN, HSE06) (1 atoms): 55 s on 16 vCPUs (AMD EPYC)."]}